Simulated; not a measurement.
{"step": "Si2H6* → SiH3SiH2* + H*", "covered_by": "hfac*, 3 in the cell, or 1.6 a nm²", "abbreviations": {"hfac": "hexafluoroacetylacetonate, C5HO2F6"}, "face": "Ir(211)", "about": "Part of a network of reactions for the thermal atomic layer deposition of Ir on itself. The slab was cut from the crystal at rev-vdW-DF2's lattice (a = 3.859 Å), and is 8.5 Å thick, with its lowest 50% of atoms held. It has (111) terraces three atoms wide, between (100) steps. In rev-vdW-DF2's tests of this slab with Cl, CO and an adatom, a finer k-mesh than the energies' moved an energy of adsorption by up to 0.008 eV (0.4%), a wider cell (where the site was the same) by 0.009 eV (0.5%), and more held layers by 0.02 eV (1.2%), where the percentages are of those energies' mean size.", "method": "Plane-wave PAW DFT in our DFT code. rev-vdW-DF2 made the structures and vibrations, from starts that learned potentials proposed, and r²SCAN+rVV10, optB88-vdW and RPBE are single points on those structures. optB88-vdW is close kin to rev-vdW-DF2, so their agreement shows little. RPBE has no dispersion, so it binds large fragments too weakly, to the slab and to each other. A star marks what is adsorbed. Energies are electronic, with no zero-point energy unless they say so. PET-MAD ran with D3 dispersion. The slab is Ir120, with its lowest 60 atoms held, in a cell of 1.82 nm² by 30 Å, with a dipole correction. Its k-mesh is 2×2 shifted for structures and 2×2 shifted for energies, which are extrapolated from a Gaussian smearing of 0.2 eV. Each energy had a search for lower electronic states. rev-vdW-DF2's also tested for a magnet, and the other methods have spin only where it found one. In a bond or a structure the slab's atoms are marked (s) and the layer's (l), and z is from the slab's highest atom under the layer alone. Atoms count as bonded within 1.22 times the sum of their covalent radii plus 0.1 Å, and hollows of different stacking aren't told apart. Wavenumbers are with the slab held still, so by the reduced mass the stretch of a bond to one of its atoms is too low, by up to about half where that atom is much the lighter. The layer is held still too, so the stretch of a heavy atom's bond to one of its light atoms can be several times too low. The layer's copies are spectators, and whatever the equation names is added to them. Every structure has that same count, which stay whole on the slab but are arranged anew, and its energy is taken against the layer alone, as its own search arranged it, which needn't be the lowest way. What is added can squeeze the spectators into the rest of a small cell, which can cost more than on a wide face at this coverage. Only a metal atom that is added, bare or in a complex, may bond to spectators, and not if one of its ligands is their like. Any other bond to one counts as another species, and so as another step. Whether such a layer would form, or last at a process's temperature, isn't tested here. Each reactant and product is at its lowest found, in a cell of its own with the whole layer. But Si2H6* was sought by landing the free molecule, so a lower form may lie behind a barrier. A path may pass through such a form, and the values still count from the given one.", "the_layer_alone_in_rev-vdW-DF2": {"copies_by_their_bonds": {"C to 1 Ir (×2); O to 1 Ir (×2)": 2, "C to 1 Ir (×2); O to 1 Ir": 1}}, "search": "The learned potential PET-MAD began 18 scans and 40 guesses with the bonds half made, tried tops in 48 further arrangements of the spectators, and refined the lowest. DFT tried 1 of its lowest paths, and a lower one may exist. Moves between sites, of the spectators too, are taken to be faster than the step.", "known_errors": ["Against 15 barriers of small molecules on Ru, Rh, Ir and NiAl, derived from measurements (three are those of functionals that match molecular beams, one of them RPBE), the mean absolute error was 0.41 eV (46% of the mean size) in rev-vdW-DF2, 0.50 (55%) in r²SCAN+rVV10, 0.35 (39%) in optB88-vdW and 0.16 (18%) in RPBE. On average rev-vdW-DF2 put the 7 from the gas 0.56 eV (77%) too low, the 5 splittings on the surface 0.29 eV (31%) too low and the 3 recombinations 0.28 eV (22%) too high. In rev-vdW-DF2, 29 differences between them of over 0.2 eV (0.87 on average) were 58% off, and 86% had the right sign. So rev-vdW-DF2 missed our pass mark (0.2 eV and 25%, with differences under 50% off and 85% right in sign). RPBE met it. Trends between faces are barely tested. No measured case had a halogen, a precursor or a large ligand, or was on Mo or a silicide.", "That check is of clean faces. Among spectators only two values were checked, water's binding among O on Ru and CO's barrier to burning among O on Rh (with 0.44 of a layer, against the measured 0.5), and the mean absolute error was 0.18 eV (20% of the mean size) in rev-vdW-DF2, 0.33 (37%) in r²SCAN+rVV10, 0.18 (21%) in optB88-vdW and 0.27 (30%) in RPBE. These are too few for a pass.", "A lower arrangement may exist. A fragment that is no step's reactant has seldom had such a start.", "Of 161 random states and tops on covered faces, a search twice as long from another seed found one lower by over 0.1 eV for 29 (18%), by 1.12 eV at most, and only a higher one for 25. It found one for 1 of the 2 that had none.", "In 14 random cases with no spin in the narrower cells, VASP's r²SCAN+rVV10 gave the saddles' heights over their two ends within 0.008 eV of this program's on average (1.0% of their mean size), and 0.04 eV at worst."], "outcome": "The top is a saddle that was converged on DFT's forces, with a negative curvature along its mode. DFT relaxations from its two sides gave the structures before and after it. Those could stop at 0.05 eV/Å, so either may be a shelf and no true minimum.", "top_above_the_reactants_eV": {"covered": {"rev-vdW-DF2": 0.18, "r²SCAN+rVV10": 0.04, "optB88-vdW": 0.25, "RPBE": 0.91, "range": "0.87 eV, 252% of their mean size (0.21 eV without RPBE)"}}, "top_above_the_free_molecule_eV": {"covered": {"rev-vdW-DF2": -0.26, "r²SCAN+rVV10": -0.45, "optB88-vdW": -0.35, "RPBE": 1.21, "range": "1.66 eV, 293% of their mean size (0.19 eV without RPBE)", "signs": "differ, but only by RPBE's"}}, "top_above_the_products_eV": {"covered": {"rev-vdW-DF2": 2.81, "r²SCAN+rVV10": 3.05, "optB88-vdW": 2.59, "RPBE": 3.22, "range": "0.63 eV, 22% of their mean size (0.46 eV without RPBE)"}}, "reaction_energy_eV": {"covered": {"rev-vdW-DF2": -2.63, "r²SCAN+rVV10": -3.01, "optB88-vdW": -2.34, "RPBE": -2.31, "range": "0.70 eV, 27% of their mean size (0.67 eV without RPBE)", "signs": "agree"}}, "rates": {"about": "By transition-state theory, at kT/h over the highest in free energy of the top and the two sides, with no tunnelling, diffusion or count of equivalent paths. Where two fragments meet, a constant is per site, and is to be multiplied by both coverages. The adsorbate's atoms vibrate harmonically on a rigid slab, with imaginary modes and those under 50 cm⁻¹ raised to that, which understates the entropy of what is loosely bound. They leave out the layer's own vibrations and the entropy of its arrangements.", "°C": [200, 300, 400], "forward": {"rev-vdW-DF2_zero_point_change_to_the_top_eV": 0.0, "rev-vdW-DF2_prefactor_over_the_top_at_300_°C_per_s": "1.2e+11", "log10_rate_constant_per_s": {"rev-vdW-DF2": [9.2, 9.5, 9.7], "r²SCAN+rVV10": [10.6, 10.7, 10.7], "optB88-vdW": [8.4, 8.9, 9.2], "RPBE": [1.4, 3.0, 4.2], "range": [9.2, 7.7, 6.5], "range_without_RPBE": [2.2, 1.8, 1.5]}}, "backward": {"rev-vdW-DF2_zero_point_change_to_the_top_eV": 0.09, "rev-vdW-DF2_prefactor_over_the_top_at_300_°C_per_s": "1.1e+12", "log10_rate_constant_per_s": {"rev-vdW-DF2": [-18.8, -13.4, -9.7], "r²SCAN+rVV10": [-21.3, -15.6, -11.5], "optB88-vdW": [-16.4, -11.5, -8.0], "RPBE": [-23.2, -17.0, -12.8], "range": [6.8, 5.5, 4.8], "range_without_RPBE": [4.9, 4.1, 3.5]}}, "from_the_gas": {"about": "Of an ideal gas that is trapped at every collision, and then either leaves or takes this step, on 15 sites a nm². It assumes a free way to where the path begins, which may be a ready hole in the layer, so the real chance may be orders of magnitude lower.", "collisions_per_site_and_s_at_10_Pa": [10000.0, 9300.0, 8600.0], "log10_chance_per_collision_if_the_way_in_is_free": {"rev-vdW-DF2": [-2.4, -2.7, -2.8], "r²SCAN+rVV10": [-0.5, -1.0, -1.4], "optB88-vdW": [-1.4, -1.8, -2.1], "RPBE": [-18.0, -15.6, -13.9], "range": [17.5, 14.6, 12.5], "range_without_RPBE": [1.9, 1.7, 1.4]}}}, "in_rev-vdW-DF2": {"apart": {"Si2H6*": "it lies clear of the slab", "H*": "H to 2 Ir", "SiH3SiH2*": "Si to 2 Ir; H to 1 Ir"}, "along_the_path": {"before": {"eV_against_the_top_on_the_structures_mesh": -0.03, "parting_Si1–H3_Å": 1.62, "bonded": "H to 1 Ir"}, "top": {"eV_against_the_top_on_the_structures_mesh": 0.0, "parting_Si1–H3_Å": 1.71, "bonded": "Si to 1 Ir; H to 1 Ir"}, "after": {"eV_against_the_top_on_the_structures_mesh": -0.18, "parting_Si1–H3_Å": 2.51, "bonded": "Si to 1 Ir; H to 2 Ir"}}, "at_the_top": {"bonds_to_the_slab_Å": {"Si1–Ir(s)": [2.89], "H3–Ir(s)": [1.71]}, "own_bonds_Å": {"Si1–H2": 1.49, "Si1–H3": 1.71, "Si1–H4": 1.49, "Si1–Si5": 2.35, "Si5–H6": 1.49, "Si5–H7": 1.49, "Si5–H8": 1.49}, "bader_charge_e": 0.36, "bader_charges_e": {"Si1": 1.63, "H2": -0.63, "H3": -0.39, "H4": -0.61, "Si5": 2.26, "H6": -0.61, "H7": -0.64, "H8": -0.64}, "work_function_eV": {"the_layer_alone": 5.92, "with_it": 5.7}, "wavenumbers_cm-1": "59i 67 100 105 155 276 342 419 494 519 576 644 710 839 902 926 963 1026 1632 2141 2151 2156 2183 2184", "to_the_nearest_spectators_Å": ["Si1–O(l) 2.49", "Si1–O(l) 2.74", "Si1–F(l) 3.39"], "structure_Å": "Si1 0.00 0.00 2.88; H2 -0.17 -1.35 3.50; H3 -0.62 -0.47 1.36; H4 -1.24 0.75 3.21; Si5 2.07 0.98 3.39; H6 2.86 1.26 2.16; H7 1.83 2.23 4.17; H8 2.79 0.00 4.26; Ir(s) 0.54 -0.59 0.11; O(l) 1.78 -1.28 1.69; O(l) -0.07 2.54 1.86; F(l) -3.22 -0.16 1.86"}}, "notes": ["Some of the clean face's values are from a cell of another width.", "In RPBE the reactant lies above the free molecule at this structure, so barriers and rates from that state mean little there."], "doubts": ["The barrier to getting through the layer from the gas has no estimate here, and may be what limits this step.", "Some of these results are doubtful; see the notes after them."], "notes_on_the_results": {"doubts": ["On PET-MAD 40 of 56 starts of Si2H6* broke up, so it may split where it reaches the slab, as most of those starts put it in a ready hole in the layer. Its state is only the lowest that stayed whole."]}, "run_times": ["a search for a fragment's layers with the learned potential PET-MAD (218 atoms): 7,757 s on 16 vCPUs (AMD EPYC).", "anneals by molecular dynamics, and relaxations with a learned potential, and not DFT (162 atoms): 133 s on one shared H100.", "relaxations with a learned potential, and not DFT (162 atoms): 2 s on one shared H100.", "rev-vdW-DF2 relaxation of a slab in our DFT code, 4 runs (162 atoms): 438 to 728 s each on 16 vCPUs (AMD EPYC).", "rev-vdW-DF2 single point on a slab in our DFT code, with a search for lower electronic states, 3 runs (162 to 170 atoms): 292 to 1,738 s each on 16 vCPUs (AMD EPYC, Intel Xeon).", "a search for a fragment's poses with the learned potential PET-MAD (128 atoms): 726 s on 16 vCPUs (Intel Xeon).", "a search for a fragment's poses among spectators with the learned potential PET-MAD (170 atoms): 1,227 s on 16 vCPUs (AMD EPYC).", "a search for a step's saddles with the learned potential PET-MAD (170 atoms): 2,623 s on 16 vCPUs (AMD EPYC).", "rev-vdW-DF2 search for a saddle and its ends in our DFT code, with the learned potential PET-MAD choosing the steps (170 atoms): 2,046 s on 16 vCPUs (AMD EPYC).", "r²SCAN+rVV10 single point on a slab in our DFT code, with a search for lower electronic states, 2 runs (162 to 170 atoms): 364 to 440 s each on 16 vCPUs (AMD EPYC).", "optB88-vdW single point on a slab in our DFT code, with a search for lower electronic states, 2 runs (162 to 170 atoms): 119 to 249 s each on 16 vCPUs (AMD EPYC, Intel Xeon).", "RPBE single point on a slab in our DFT code, with a search for lower electronic states, 2 runs (162 to 170 atoms): 110 to 144 s each on 16 vCPUs (AMD EPYC).", "rev-vdW-DF2 force constants of an adsorbate by finite differences in our DFT code, 2 runs (170 atoms): 1,903 to 2,305 s each on 16 vCPUs (Intel Xeon)."]}